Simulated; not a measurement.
{"formula": "Mg2Ir2Zn", "space_group": "Immm", "property": "electric field gradients and quadrupole couplings", "method": {"name": "r²SCAN", "program": "dft", "known_error": "These runs use the DFT code's usual PAW data, as the ground state did."}, "notes": ["The gradients are for atoms at rest. Vzz is the tensor's principal value of largest size. A coupling is the size of eQVzz/h, for the isotope's tabulated quadrupole moment Q (Stone, IAEA, INDC(NDS)-0833, 2021).", "Spin–orbit coupling is left out, which can move the gradients at and beside Ir. In our tests it moved some heavy elements' by next to nothing, and Bi's in Bi₂Se₃ by over half.", "The gradients are those of the magnetic state, whose order, uneven filling of the orbitals or slight distortion can give a site a gradient or an asymmetry that the structure's symmetry forbids. Where it makes a site's atoms differ, the largest is given. An NQR line leaves out the hyperfine field of that order, which would split it."], "caution": "Some of these results are doubtful; see the notes after them.", "structure": {"cell": {"a": 4.111, "b": 5.311, "c": 7.735}, "sites": [["Mg", "4i", 0, 0, 0.3035], ["Ir", "4g", 0, 0.2677, 0], ["Zn", "2b", 0, 0.5, 0.5]], "relaxed_in": "r²SCAN", "starting_structure": "a calculated one from the Alexandria database"}, "values": {"sites": {"Mg": {"Vzz_1e21_V_per_m2": -1.84, "asymmetry": 0.6, "isotope": "25Mg", "quadrupole_coupling_size_MHz": 8.86, "highest_NQR_line_MHz": 2.51}, "Ir": {"Vzz_1e21_V_per_m2": -28.5, "asymmetry": 0.61, "Vzz_axis": "along b (towards a neighbouring Ir)", "isotope": "191Ir", "quadrupole_coupling_size_MHz": 563, "highest_NQR_line_MHz": 299}, "Zn": {"Vzz_1e21_V_per_m2": 11.4, "asymmetry": 0.75, "isotope": "67Zn", "quadrupole_coupling_size_MHz": 33.6, "highest_NQR_line_MHz": 9.25}}}, "ground_state": {"method": "r²SCAN", "program": "dft", "energy_above_hull_meV_per_atom": 75, "magnetic_order": "antiferromagnetic", "kind_of_order_is_decided_in_this_method": false}, "notes_on_the_results": {"notes": ["By Löwdin's projections in the DFT code, Ir's d orbitals hold 8.50 electrons, and dxy + dx²−y² − (dxz + dyz)/2 − dz² is +0.41, with z along the axis of Vzz. These counts move charge from anions to cations, so they compare only between sites with like neighbours, and to about 0.03 electron. A positive imbalance makes Vzz more positive, but uneven p orbitals, which aren't counted, often outweigh it.", "The gradient at Ir is less sure than the known error says.", "At Mg and Zn, a coarser mesh of k-points may change the gradient by up to a quarter, or by 0.04 × 10²¹ V/m² where it is small.", "The remaining notes are on the crystal's structure and ground state.", "The magnetic order is undecided, since the lowest states are too close to rank with confidence. DFT often gives a metal weak moments that the real one lacks, so this one's may not be real.", "The moments vanish in a run with spin–orbit coupling, so the magnetic order that is given may exist only without it."]}, "run_times": {"this_property": ["r²SCAN single point with electric field gradients (10 atoms, 2,340 k-points, spin-polarised): 3.4 min on 16 vCPUs (Intel Xeon).", "r²SCAN single point with electric field gradients on a coarser k-mesh as a check (10 atoms, 1,056 k-points, spin-polarised): 65 s on 16 vCPUs (Intel Xeon).", "r²SCAN single point (10 atoms, 576 k-points, spin-polarised): 44 s on 16 vCPUs (Intel Xeon).", "Together these used 84 vCPU-minutes."]}}